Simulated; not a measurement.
{"formula": "Sr4SbPO", "space_group": "I4mm", "property": "infrared spectrum", "method": {"name": "r²SCAN+rVV10, from the harmonic vibrations at Γ and the Born charges, with the response to a field in r²SCAN", "program": "dft", "known_error": "In our tests of r²SCAN on 200 measured infrared and Raman lines of 41 crystals, half of the frequencies were within 1.6% and nine in ten within 7%, soft ones worst, but no intensity was compared with a measurement."}, "notes": ["By symmetry, the optical modes are B1, seen in Raman spectra alone; and 5A1 + 6E, seen in both Raman and infrared spectra.", "Only a few kinds of bond are examined in naming a mode's motion, so it may also stretch others.", "The lines are at their harmonic, transverse frequencies. Stability away from Γ wasn't calculated. Intensities are areas, averaged over directions and for a mole of the formula as it's written. A relative one has the largest as 100, and is null where symmetry forbids the line. Brackets give the direction of the field that is absorbed. Only the main shares of the kinetic energy are given.", "The values leave out spin–orbit coupling.", "The remaining notes are on the crystal's structure and ground state.", "The gap in r²SCAN+rVV10 is typically 20 to 30% too narrow, by our tests.", "With spin–orbit coupling a gap in r²SCAN+rVV10 is usually too narrow, so it needn't be nearer the real one than the gap without."], "caution": "Some of these results are doubtful; see the notes after them.", "values": {"infrared_active_lines": 11, "strongest_line_cm-1": 342, "its_intensity_km_per_mol": 1158, "total_intensity_km_per_mol": 3653, "highest_polar_longitudinal_frequency_cm-1": 379, "lines": [{"frequency_cm-1": 65, "symmetry": "E (⊥ c)", "relative_intensity": 21, "raman_active": true, "kinetic_energy": "Sr 84%"}, {"frequency_cm-1": 80, "symmetry": "E (⊥ c)", "relative_intensity": 0, "raman_active": true, "kinetic_energy": "Sr 73%, Sb 21%"}, {"frequency_cm-1": 85, "symmetry": "B1", "relative_intensity": null, "raman_active": true, "kinetic_energy": "Sr 100%"}, {"frequency_cm-1": 103, "symmetry": "E (⊥ c)", "relative_intensity": 8, "raman_active": true, "kinetic_energy": "Sr 54%, Sb 42%"}, {"frequency_cm-1": 104, "symmetry": "A1 (∥ c)", "relative_intensity": 5, "raman_active": true, "kinetic_energy": "Sr 88%"}, {"frequency_cm-1": 129, "symmetry": "A1 (∥ c)", "relative_intensity": 14, "raman_active": true, "kinetic_energy": "Sb 69%, Sr 30%"}, {"frequency_cm-1": 138, "symmetry": "E (⊥ c)", "relative_intensity": 91, "raman_active": true, "kinetic_energy": "P 70%, Sr 29%"}, {"frequency_cm-1": 166, "symmetry": "E (⊥ c)", "relative_intensity": 0, "raman_active": true, "kinetic_energy": "Sr 82%"}, {"frequency_cm-1": 172, "symmetry": "A1 (∥ c)", "relative_intensity": 0, "raman_active": true, "kinetic_energy": "Sr 96%"}, {"frequency_cm-1": 227, "symmetry": "A1 (∥ c)", "relative_intensity": 43, "raman_active": true, "kinetic_energy": "P 90%"}, {"frequency_cm-1": 290, "symmetry": "A1 (∥ c)", "relative_intensity": 35, "raman_active": true, "kinetic_energy": "O 88%", "motion": "stretches Sr–O"}, {"frequency_cm-1": 342, "symmetry": "E (⊥ c)", "relative_intensity": 100, "raman_active": true, "kinetic_energy": "O 89%", "motion": "stretches Sr–O"}]}, "structure": {"cell": {"a": 4.847, "c": 16.954}, "sites": [["Sr", "2a", 0, 0, 0], ["Sr", "2a", 0, 0, 0.3536], ["Sr", "4b", 0, 0.5, 0.1599], ["Sb", "2a", 0, 0, 0.8045], ["P", "2a", 0, 0, 0.5336], ["O", "2a", 0, 0, 0.1452]], "relaxed_in": "r²SCAN+rVV10", "starting_structure": "a calculated one from the Open Quantum Materials Database"}, "ground_state": {"method": "r²SCAN+rVV10", "program": "dft", "energy_above_hull_meV_per_atom": 2, "magnetic_order": "none"}, "notes_on_the_results": {"notes": ["The second strongest line, at 138 cm⁻¹, is 91% as strong as the strongest, so a small error could make them change places.", "The Born charges, as means over directions and each element's atoms, are 2.33 for Sr, −3.01 for Sb, −3.28 for P and −3.03 for O."]}, "run_times": {"this_property": ["r²SCAN+rVV10 finite-difference Γ-point phonons with their ground state (7 atoms, 72 k-points): 35 s on 16 vCPUs (AMD EPYC).", "r²SCAN DFPT permittivity and Born charges with their ground state (7 atoms, 72 k-points, 576-point k-mesh for the density and further k-points of its own for the field's response): 2.8 min on 4 vCPUs (AMD EPYC).", "Together these used 21 vCPU-minutes."]}}